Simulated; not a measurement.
{"formula": "C13H12N2O4", "space_group": "P2_1", "property": "spin–orbit splittings at the band edges", "method": {"name": "r²SCAN with spin–orbit coupling", "program": "dft", "known_error": "In our tests on 11 semiconductors with no atom heavier than tellurium, r²SCAN's split-off energies were typically 5% under the measured ones (in Carrier and Wei, arXiv:cond-mat/0403409), while its gaps are usually too narrow, and its spin splittings have had only one test against measurement (Sakano et al., arXiv:1205.3005)."}, "notes": ["The bands, and so the gap, were made self-consistent with spin–orbit coupling, with no atom moved.", "Coordinates of k are in the reciprocal axes of the conventional cell.", "The remaining notes are on the crystal's structure and ground state.", "In a crystal of molecules, the gap in r²SCAN+rVV10 was typically 35 to 45% narrower than by G₀W₀ in our tests."], "caution": "The crystal's structure or ground state is in some doubt; see the notes after the results.", "values": {"r²SCAN_gap_without_the_coupling_eV": 3.02, "r²SCAN_gap_with_the_coupling_eV": 3.02, "valence_top_at": "near k = (0, 0.42, 0)", "conduction_bottom_at": "near k = (0, 0.42, 0)", "valence_spin_splitting_meV": 0, "conduction_spin_splitting_meV": 0}, "structure": {"cell": {"a": 3.732, "b": 7.327, "c": 20.554, "beta": 92.45}, "sites": [["C", "2a", 0.0102, 0, 0.4025], ["C", "2a", 0.0633, 0.8641, 0.1681], ["C", "2a", 0.0872, 0.5926, 0.6544], ["C", "2a", 0.0714, 0.1072, 0.0906], ["C", "2a", 0.1125, 0.8625, 0.2849], ["C", "2a", 0.1195, 0.5002, 0.9551], ["C", "2a", 0.13, 0.2543, 0.8768], ["C", "2a", 0.166, 0.8299, 0.3935], ["C", "2a", 0.1645, 0.0398, 0.1521], ["C", "2a", 0.2204, 0.3258, 0.9385], ["C", "2a", 0.2367, 0.0681, 0.8609], ["C", "2a", 0.2834, 0.8624, 0.708], ["C", "2a", 0.4244, 0.558, 0.4364], ["H", "2a", 0.0275, 0.5583, 0.55], ["H", "2a", 0.0219, 0.8946, 0.7266], ["H", "2a", 0.1877, 0.5521, 1.0034], ["H", "2a", 0.1561, 0.2438, 0.0785], ["H", "2a", 0.1107, 0.0105, 0.816], ["H", "2a", 0.2365, 0.4668, 0.4105], ["H", "2a", 0.3226, 0.1209, 0.1865], ["H", "2a", 0.3717, 0.2401, 0.9727], ["H", "2a", 0.3361, 0.0723, 0.5914], ["H", "2a", 0.42, 0.987, 0.6944], ["H", "2a", 0.4923, 0.5048, 0.4846], ["H", "2a", 0.4412, 0.7867, 0.7447], ["O", "2a", 0.1692, 0.7824, 0.2269], ["O", "2a", 0.2364, 0.7573, 0.6491], ["O", "2a", 0.2638, 0.7336, 0.4467], ["O", "2a", 0.4497, -0.0221, 0.894], ["N", "2a", 0.0397, 0.5251, 0.7138], ["N", "2a", 0.2213, 0.759, 0.335]], "relaxed_in": "r²SCAN+rVV10", "starting_structure": "a measured one from the Crystallography Open Database"}, "ground_state": {"method": "r²SCAN+rVV10", "program": "dft", "energy_above_hull_meV_per_atom": 267, "magnetic_order": "none"}, "notes_on_the_results": {"notes": ["Without the coupling, neither edge is a threefold level that lies clear of the other bands, so no split-off energy is given.", "Spins at the valence edge: the band's two branches lie within 1 meV of each other. The edge lies 0.071 Å⁻¹ from the zone-boundary point k = (0, 0.5, 0), where time reversal makes them meet, and 3.7 meV higher than the band there. That is more than the splitting, so the edge has been moved by something else, and no linear coefficient describes it.", "Spins at the conduction edge: the band's two branches lie within 1 meV of each other. The edge lies 0.071 Å⁻¹ from the zone-boundary point k = (0, 0.5, 0), where time reversal makes them meet, and 4.0 meV lower than the band there. That is more than the splitting, so the edge has been moved by something else, and no linear coefficient describes it.", "The remaining notes are on the crystal's structure and ground state.", "Its volume ends 8% smaller and its cell's a ends 7% shorter than in the measured structure from which it began. The calculation leaves out thermal and zero-point expansion."]}, "run_times": {"this_property": ["r²SCAN single point, 2 runs (62 atoms): 10 s (18 k-points) and 42 s (72 k-points) on 16 vCPUs (Intel Xeon).", "r²SCAN single point with band energies, 2 runs (62 atoms, 18 k-points): 21 s (bands at 64 k-points) and 23 s (bands at 12 k-points) on 16 vCPUs.", "r²SCAN+SOC single point with band energies (62 atoms, 18 k-points, with a search for the band edges over many further k-points): 4.1 min on 16 vCPUs (Intel Xeon).", "Together these used 91 vCPU-minutes."]}}